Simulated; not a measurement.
{"material": "amorphous SiO₂/largely crystalline HfO₂ with an oxide layer of 75% B and 25% Lu", "family": "dipole layers between amorphous silica and largely crystalline hafnia", "design": {"dopant": "Lu", "codopant": "B", "share": 75}, "added_cations_1e14_per_cm2": {"B": 5.44, "Lu": 1.81}, "method": "Learned potentials made this structure. NEP89 quenched the two films, and PET-MAD relaxed them, and then, with every mass set to 25 u, melted the middle of the stack at 5000 K, held it at 3200 K for 4.5 ps, cooled it to 1400 K in 9 ps and then to 100 K, and relaxed it. r²SCAN at 500 eV (PAW, Γ point, dipole correction) then relaxed it for up to 12 steps, towards 0.12 eV/Å. Atoms tagged 0 stayed where the potentials put them, and those tagged 2 moved as one body. The undoped stacks' and crystalline oxides' values were calculated beforehand in the DFT code, with the same PAW files. A threshold shift is the vacuum step of a blank, which is the same stack with a layer of HfO₂, less this stack's.", "check_against_measurements": "This method missed its check: for six elements, differences between mean shifts were 0.32 V off, where 0.25 was allowed and predicting no change gives 0.44. That supports a large change's direction, and not its size. The other quantities are unchecked. No measured shift was compared for B. No measured shift was compared for Lu.", "limits": "There is no silicon channel, gate metal or fixed charge, and the layer was put at the interface by hand. The potentials have no explicit long-range electrostatics. PET-MAD's energies favour large dipoles more than r²SCAN's do, so it probably exaggerates differences between layers. The slab's free faces can set its gap. The melt's height is fixed by an assumed volume for each oxide, which the added thickness mostly repeats.", "note": "This is one small glass. Its step scatters from glass to glass by 0.6 to 1.2 V, depending on the layer, so only the mean of many is a prediction. A state's shares are as the DFT code divides it among the atoms, and another division would give other shares.", "zero_of_the_shifts": "The blank only adds HfO₂ to HfO₂, which should shift nothing, yet its vacuum step lies 0.26 ± 0.05 V from that of the stack with no layer, for an unknown cause. So the zero of these shifts is unsure by about that much, and those from the blank were mostly more negative than the measured ones. This layer's mean shift is negative from the blank and positive from the stack with no layer, so the calculation doesn't show which way it moves a threshold.", "threshold_shift_of_all_cells_V": {"mean": -0.133, "standard_error": 0.079, "cells": 128, "mean_from_the_stack_with_no_layer": 0.132}, "r2SCAN": {"vacuum_step_hafnia_less_silica_eV": -1.896, "slab_gap_eV": 3.687, "highest_filled_state_shares": {"O": 0.88, "Si": 0.01, "Hf": 0.01, "B": 0.02, "Lu": 0.07}, "lowest_empty_state_shares": {"O": 0.39, "Si": 0.0, "Hf": 0.61, "B": 0.0, "Lu": 0.0}, "threshold_shift_V": 0.2, "largest_force_left_eV_per_angstrom": 0.119, "dopants": {"B": {"effective_coordination_number": 2.95, "oxygen_bond_angstrom": 1.367, "share_of_its_oxygens_on_Si": 0.39, "share_of_its_oxygens_on_Hf": 0.56}, "Lu": {"effective_coordination_number": 6.16, "oxygen_bond_angstrom": 2.243, "share_of_its_oxygens_on_Si": 0.08, "share_of_its_oxygens_on_Hf": 0.83}}, "Si_O_Si_bridges": 44, "oxygens_on_one_Si": 8, "O_O_bonds": 0}, "structure_from_the_learned_potentials": {"cell_angstrom": [10.5, 10.5, 29.0], "elements": "O O O O O Si Si O O O O O O O Si O O Si O O O Si Si Si Si O O Si O O O Si O Si O O O O O O O Si O O O Si O Si O O Si Si O O Si O Si O O Si Si O O O Si O Si O O Si O Si O O O O Hf Hf O Hf Hf O O O O O O O O Hf O O Hf Hf O Hf O Hf Hf O O O Hf O Hf Hf O Hf O Hf O O O O Hf O Hf Hf O Hf O Hf O Hf O O O O O O O O O O O O O O O Hf Hf Hf O O O O O B B O O B Lu O O O O B Lu B O O B O", "tags": "00010000110000011110000101110100111110010010011010111110110100111001111021121221221111122221212221111121122211212212122211121112221211222121211211111111111111111111", "positions_angstrom": [[8.595, 2.858, 5.356], [7.49, 2.323, 7.666], [4.572, 2.184, 7.95], [3.285, 8.439, 13.205], [8.938, 7.068, 8.607], [7.246, 3.088, 6.257], [4.482, 1.883, 6.361], [7.182, 4.684, 6.539], [8.005, 3.337, 12.179], [4.934, 10.417, 9.6], [0.291, 10.341, 8.02], [3.583, 8.041, 5.904], [9.866, 8.601, 6.314], [5.073, 6.066, 6.468], [10.054, 2.414, 5.958], [10.157, 4.648, 11.693], [1.913, 5.552, 12.588], [5.564, 0.888, 10.768], [2.979, 2.226, 10.339], [5.875, 2.416, 5.677], [7.478, 7.368, 6.506], [3.532, 6.531, 6.508], [8.811, 2.454, 8.588], [4.321, 7.91, 12.027], [6.568, 6.095, 7.042], [8.765, 3.681, 9.623], [2.44, 10.277, 10.575], [4.184, 2.906, 9.432], [2.935, 6.519, 8.028], [3.741, 4.492, 9.525], [10.207, 0.818, 5.62], [3.209, 9.513, 6.491], [4.415, 6.304, 12.203], [9.928, 8.743, 11.862], [0.148, 9.504, 13.111], [2.112, 1.257, 12.834], [8.997, 1.14, 9.493], [2.65, 5.409, 5.694], [6.499, 6.269, 8.663], [5.574, 2.433, 10.23], [4.184, 0.282, 6.116], [2.167, 3.931, 6.235], [1.287, 5.767, 10.01], [8.343, 9.506, 8.133], [10.048, 2.59, 7.568], [7.672, 6.783, 9.635], [5.951, 2.861, 13.635], [9.527, 10.202, 9.03], [7.966, 5.761, 10.845], [0.786, 3.398, 5.532], [3.408, 5.506, 13.184], [2.926, 1.054, 11.486], [9.96, 9.433, 10.396], [3.847, 8.179, 10.502], [0.728, 5.824, 11.54], [2.064, 4.099, 7.87], [3.562, 9.539, 9.637], [4.468, 0.808, 11.97], [1.741, 9.798, 5.896], [8.688, 4.315, 11.106], [8.673, 8.107, 7.338], [3.147, 9.31, 8.094], [0.066, 7.272, 11.72], [3.906, 4.044, 13.478], [7.042, 9.06, 11.566], [3.262, 2.797, 5.83], [2.335, 5.307, 8.94], [7.122, 8.177, 10.221], [6.932, 0.162, 11.249], [7.533, 3.09, 13.723], [8.383, 8.73, 12.383], [0.245, 10.005, 6.43], [3.98, 2.775, 23.578], [0.048, 2.866, 19.944], [7.797, 4.554, 14.459], [1.539, 2.774, 23.638], [4.278, 1.182, 19.304], [2.688, 4.524, 23.212], [9.188, 8.024, 21.624], [6.8, 6.491, 17.8], [0.1, 6.273, 22.114], [9.229, 9.779, 23.574], [3.353, 6.468, 14.577], [2.584, 6.311, 19.192], [8.038, 10.367, 19.309], [7.828, 6.335, 15.976], [10.475, 9.442, 19.932], [9.228, 2.778, 23.576], [6.787, 2.776, 23.631], [2.687, 1.024, 23.212], [6.468, 1.026, 21.813], [5.284, 3.025, 19.894], [7.934, 4.526, 23.205], [9.321, 4.448, 19.564], [1.538, 9.772, 23.637], [0.101, 2.776, 22.108], [9.191, 1.032, 21.62], [9.906, 1.569, 15.769], [9.472, 1.231, 19.14], [4.991, 9.851, 19.998], [2.684, 8.471, 15.573], [4.888, 7.187, 17.474], [2.687, 8.023, 23.214], [9.824, 4.875, 17.543], [8.423, 8.569, 19.684], [5.35, 6.276, 22.104], [6.464, 4.526, 21.814], [7.935, 8.025, 23.206], [2.759, 8.846, 18.676], [1.771, 9.976, 16.826], [3.94, 1.026, 21.626], [5.072, 6.097, 20.009], [6.788, 6.276, 23.629], [3.981, 9.778, 23.583], [4.503, 7.97, 19.384], [3.939, 8.03, 21.627], [1.188, 7.826, 19.398], [7.937, 1.026, 23.203], [1.216, 1.025, 21.822], [0.103, 9.774, 22.107], [6.599, 7.958, 19.181], [6.864, 2.974, 18.133], [10.354, 6.312, 19.992], [5.35, 2.776, 22.105], [2.868, 2.696, 19.143], [8.59, 2.052, 17.375], [5.595, 1.54, 17.884], [1.214, 4.526, 21.826], [1.54, 6.273, 23.644], [3.983, 6.276, 23.58], [10.234, 10.055, 15.408], [6.788, 9.777, 23.632], [0.739, 3.155, 16.625], [3.688, 4.569, 17.468], [9.185, 4.532, 21.621], [3.936, 4.53, 21.624], [9.229, 6.275, 23.585], [3.148, 0.605, 17.656], [1.216, 8.02, 21.825], [9.874, 6.858, 16.423], [5.349, 9.777, 22.108], [3.71, 4.486, 19.484], [0.784, 7.95, 17.425], [6.466, 8.027, 21.815], [4.282, 2.622, 15.304], [8.711, 7.567, 17.957], [5.736, 8.593, 12.384], [7.388, 5.047, 15.633], [0.398, 4.438, 16.776], [7.47, 5.04, 18.951], [6.604, 4.467, 16.6], [4.728, 3.141, 14.189], [2.939, 6.466, 16.86], [1.987, 0.89, 15.292], [0.278, 0.621, 17.641], [1.0, 5.517, 16.14], [8.325, 2.002, 14.594], [10.309, 9.134, 14.399], [2.89, 2.576, 16.785], [1.527, 1.447, 14.062], [0.426, 2.201, 14.153], [10.115, 7.819, 14.738], [3.094, 7.874, 14.429], [8.094, 2.738, 19.684]]}, "structure_after_r2SCAN": {"cell_angstrom": [10.5, 10.5, 29.0], "elements": "O O O O O Si Si O O O O O O O Si O O Si O O O Si Si Si Si O O Si O O O Si O Si O O O O O O O Si O O O Si O Si O O Si Si O O Si O Si O O Si Si O O O Si O Si O O Si O Si O O O O Hf Hf O Hf Hf O O O O O O O O Hf O O Hf Hf O Hf O Hf Hf O O O Hf O Hf Hf O Hf O Hf O O O O Hf O Hf Hf O Hf O Hf O Hf O O O O O O O O O O O O O O O Hf Hf Hf O O O O O B B O O B Lu O O O O B Lu B O O B O", "tags": "00010000110000011110000101110100111110010010011010111110110100111001111021121221221111122221212221111121122211212212122211121112221211222121211211111111111111111111", "positions_angstrom": [[8.595, 2.858, 5.356], [7.49, 2.323, 7.666], [4.572, 2.184, 7.95], [3.231, 8.606, 13.009], [8.938, 7.068, 8.607], [7.246, 3.088, 6.257], [4.482, 1.883, 6.361], [7.182, 4.684, 6.539], [7.899, 3.388, 12.106], [4.927, 10.427, 9.613], [0.291, 10.341, 8.02], [3.583, 8.041, 5.904], [9.866, 8.601, 6.314], [5.073, 6.066, 6.468], [10.054, 2.414, 5.958], [10.109, 4.658, 11.656], [1.841, 5.567, 12.561], [5.525, 0.922, 10.772], [2.944, 2.222, 10.217], [5.875, 2.416, 5.677], [7.478, 7.368, 6.506], [3.532, 6.531, 6.508], [8.811, 2.454, 8.588], [4.317, 7.925, 11.967], [6.568, 6.095, 7.042], [8.738, 3.71, 9.586], [2.434, 10.261, 10.556], [4.181, 2.928, 9.4], [2.935, 6.519, 8.028], [3.74, 4.513, 9.531], [10.207, 0.818, 5.62], [3.209, 9.513, 6.491], [4.355, 6.326, 12.264], [9.916, 8.766, 11.817], [0.162, 9.649, 12.965], [1.975, 1.466, 12.648], [9.005, 1.144, 9.499], [2.65, 5.409, 5.694], [6.499, 6.269, 8.663], [5.551, 2.462, 10.23], [4.184, 0.282, 6.116], [2.167, 3.931, 6.235], [1.268, 5.782, 9.989], [8.343, 9.506, 8.133], [10.048, 2.59, 7.568], [7.66, 6.818, 9.624], [5.799, 3.287, 13.554], [9.527, 10.202, 9.03], [7.943, 5.805, 10.839], [0.786, 3.398, 5.532], [3.279, 5.634, 13.251], [2.869, 1.098, 11.397], [9.974, 9.403, 10.346], [3.881, 8.15, 10.432], [0.672, 5.837, 11.502], [2.064, 4.099, 7.87], [3.566, 9.538, 9.623], [4.396, 0.877, 11.949], [1.741, 9.798, 5.896], [8.641, 4.347, 11.062], [8.673, 8.107, 7.338], [3.147, 9.31, 8.094], [0.035, 7.288, 11.718], [3.648, 4.227, 13.871], [7.027, 9.096, 11.543], [3.262, 2.797, 5.83], [2.335, 5.307, 8.94], [7.116, 8.224, 10.191], [6.886, 0.201, 11.277], [7.407, 3.201, 13.641], [8.376, 8.777, 12.348], [0.245, 10.005, 6.43], [3.756, 3.104, 23.273], [-0.176, 3.187, 19.65], [7.893, 4.576, 14.447], [1.314, 3.103, 23.333], [4.079, 1.477, 19.028], [2.464, 4.852, 22.908], [8.964, 8.352, 21.319], [6.535, 6.79, 17.5], [-0.125, 6.602, 21.809], [9.005, 10.108, 23.269], [3.145, 6.753, 14.495], [2.392, 6.677, 19.023], [7.826, 10.655, 19.045], [7.602, 6.563, 15.683], [10.268, 9.786, 19.652], [9.004, 3.107, 23.271], [6.563, 3.105, 23.326], [2.463, 1.352, 22.906], [6.244, 1.355, 21.508], [5.064, 3.368, 19.566], [7.71, 4.854, 22.9], [9.075, 4.756, 19.263], [1.314, 10.101, 23.332], [-0.123, 3.104, 21.803], [8.966, 1.361, 21.315], [9.704, 1.76, 15.551], [9.261, 1.523, 18.892], [4.721, 10.145, 19.724], [2.466, 8.812, 15.315], [4.625, 7.481, 17.189], [2.463, 8.351, 22.909], [9.573, 5.111, 17.235], [8.169, 8.853, 19.376], [5.125, 6.605, 21.799], [6.239, 4.855, 21.509], [7.71, 8.354, 22.901], [2.522, 9.127, 18.296], [1.596, 10.28, 16.59], [3.716, 1.355, 21.321], [4.89, 6.408, 19.699], [6.563, 6.605, 23.324], [3.756, 10.107, 23.278], [4.273, 8.275, 19.085], [3.715, 8.358, 21.322], [0.952, 8.153, 19.15], [7.713, 1.355, 22.898], [0.992, 1.354, 21.517], [-0.121, 10.102, 21.802], [6.349, 8.283, 18.868], [6.634, 3.202, 17.87], [10.121, 6.643, 19.677], [5.126, 3.104, 21.8], [2.664, 3.034, 18.842], [8.399, 2.322, 17.14], [5.554, 1.628, 17.78], [0.99, 4.855, 21.522], [1.316, 6.602, 23.339], [3.759, 6.605, 23.275], [10.192, 10.24, 15.246], [6.564, 10.105, 23.327], [0.472, 3.416, 16.246], [3.369, 4.932, 17.185], [8.961, 4.86, 21.316], [3.712, 4.858, 21.319], [9.005, 6.604, 23.28], [2.954, 0.952, 17.404], [0.992, 8.349, 21.52], [9.622, 7.092, 16.183], [5.125, 10.105, 21.803], [3.493, 4.818, 19.184], [0.548, 8.161, 17.184], [6.241, 8.356, 21.51], [4.446, 2.707, 15.455], [8.441, 7.869, 17.649], [5.734, 8.578, 12.357], [7.269, 5.226, 15.445], [0.139, 4.693, 16.444], [7.259, 5.377, 18.666], [6.376, 4.72, 16.352], [4.677, 3.355, 14.335], [2.607, 6.862, 16.677], [1.793, 1.275, 15.081], [0.087, 0.907, 17.415], [0.771, 5.778, 15.871], [8.023, 1.965, 14.445], [10.252, 9.32, 14.235], [2.663, 2.917, 16.521], [1.286, 1.664, 13.809], [0.09, 2.267, 13.813], [9.944, 8.025, 14.52], [2.939, 8.142, 14.242], [7.869, 3.05, 19.419]]}, "run_times": ["melt and quench of 2 cells with the learned potential PET-MAD, 64 runs (164 atoms): 1,990 to 3,538 s each on 4 vCPUs (AMD EPYC, Intel Xeon).", "r²SCAN relaxation, 128 runs (164 atoms): 103 to 1,039 s each on 16 vCPUs (AMD EPYC, Intel Xeon).", "HSE06 single point, 4 runs (164 atoms): 439 to 869 s each on 16 vCPUs (AMD EPYC, Intel Xeon)."]}